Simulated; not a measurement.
{"formula": "AgIrF6", "space_group": "C2/m", "property": "refractive index and optical absorption", "method": {"name": "r²SCAN by independent particles, moved to HSE06's gap, without excitons, local fields, phonons or spin–orbit coupling", "program": "dft", "known_error": "We have no test on magnets, and in our tests on 54 other crystals with direct gaps over 1.2 eV, it missed the refractive index measured below the gap by 3% on average."}, "notes": ["Spin–orbit coupling, which is left out, may change the gap and this spectrum.", "The onsets share the error of HSE06's gap. In our one test on a magnet of a 4d or 5d metal HSE06's gap was about 2 eV wider than the measured one, and in 44 magnetic insulators of 3d metals it missed by 0.7 eV on average.", "The remaining notes are on the crystal's structure and ground state.", "The magnetic orders were compared without spin–orbit coupling, which is strong on Ir, and can change which is lowest.", "r²SCAN can choose the wrong magnetic order, or give one to a crystal that really has none."], "caution": "Some of these results are doubtful; see the notes after them.", "values": {"refractive_index_at_long_wavelengths": 2.17, "electronic_permittivity": 4.72, "refractive_index_at_589_nm": 1.57, "refractive_index_at_589_nm_by_polarisation": {"along c": 1.24, "along b": 0.83, "perpendicular to the bc plane": 2.63}, "birefringence_at_long_wavelengths": 0.34, "birefringence_at_589_nm": 1.795, "abbe_number": null, "onset_of_direct_absorption_at_1_per_μm_eV": 1.51, "onset_above_band_gap_eV": 0.05, "onset_of_direct_absorption_at_10_per_μm_eV": 1.56, "direct_absorption_at_589_nm_per_μm": 42, "efficiency_of_an_ideal_solar_cell_0.5_μm_thick_by_direct_absorption_percent": 28.9}, "structure": {"cell": {"a": 8.122, "b": 6.071, "c": 5.397, "beta": 115.39}, "sites": [["Ag", "2a", 0, 0, 0], ["Ir", "2d", 0, 0.5, 0.5], ["F", "4i", 0.2642, 0, 0.4788], ["F", "8j", 0.0803, 0.2794, 0.7806]], "relaxed_in": "r²SCAN", "starting_structure": "a calculated one from the Alexandria database"}, "ground_state": {"method": "r²SCAN", "program": "dft", "energy_above_hull_meV_per_atom": 12, "magnetic_order": "antiferromagnetic"}, "notes_on_the_results": {"notes": ["Every transition is moved up by 1.09 eV, which makes the least direct gap 1.51 eV, as in HSE06. The band gap in HSE06 is 1.45 eV, and without phonons nothing is absorbed between the two.", "The transition across r²SCAN's least direct gap is forbidden or nearly so: its Kane energy 2|p|²/m is under 0.01 eV. No transition at that point up to 3.0 eV higher has a mean Kane energy of 1 eV. But absorption is strong just above that gap, so the transition across the least direct gap doesn't describe the edge.", "The polarisations' onsets lie close together: their spread, from where one reaches 1 per μm to where all do, is 0.08 eV.", "Up to 9 eV, the mean ε₂, smoothed by 0.1 eV, has peaks of 9.5 at 1.9 eV, 1.8 at 2.9 eV, 4.7 at 5.3 eV and 0.62 at 6.7 eV.", "Light of 589 nm lies above the direct gap, so the index there is the real part of a complex one, which we haven't tested and which can change fast with the wavelength. The mean index doesn't rise from 656 nm to 486, where it is 3.49 and 0.81, so it has no Abbe number.", "The mean indices, the absorption, its onsets and the efficiency are from n and k averaged over the three principal polarisations, whose permittivities are the eigenvalues of the complex tensor. The electronic permittivity is the mean of those eigenvalues in the static limit, and so needn't be the mean index squared. At 589 nm the three polarisations have indices of 0.83, 1.24 and 2.63, and coefficients 4πk/λ of 50, 66 and 8.6 per μm. Where the polarisations differ much, a real film or powder can be far from their mean, depending on its grains' size and orientation. For the first polarisation, ε₁ is negative, and a flat face would reflect 62% of the light, so the coefficient says how fast light dies away inside the crystal, and not how much of a beam is absorbed. For the second polarisation, ε₁ is negative, and a flat face would reflect 66% of the light, so the coefficient says how fast light dies away inside the crystal, and not how much of a beam is absorbed. Strong transitions at lower photon energies push at least one polarisation's ε₁ near or below zero there. Local fields and those transitions' lifetimes would move and weaken that resonance, so the values at this wavelength are only rough.", "Sunlight (AM1.5G) offers 30.7 mA/cm² above the band gap of 1.45 eV, of which a film 500 nm thick on a mirror, with no reflection at its front, absorbs 27.2 by direct transitions. With only the radiative loss of a perfect absorber with that gap, a film's efficiency would be 28.9%. That is as uncertain as the absorption near the edge.", "The shift exceeds the gap that it corrects, so the strength of the absorption near the edge is uncertain. Where that absorption is strong, the index is uncertain too, even at long wavelengths. In a magnet one shift for all transitions is crude, and those within an ion's own shell, which colour many such crystals, are missing. If p, d or f levels of Ir form a band edge, spin–orbit coupling mixes them, which can brighten a weak or forbidden transition, though not one that parity forbids.", "The remaining notes are on the crystal's structure and ground state.", "The crystal lies 12 meV per atom above another structure of this formula, one from OQMD in space group R-3.", "Without a U, the gap in r²SCAN of a compound with moments on an open d shell can be several times too narrow."]}, "run_times": {"this_property": ["HSE06 single point with band energies (16 atoms, 30 k-points, bands at 5 k-points, spin-polarised): 37 s on 16 vCPUs (AMD EPYC).", "r²SCAN single point with independent-particle optics (16 atoms, 144 k-points, 36-point k-mesh for the optics, 139 bands, k·p interpolation between the k-points, spin-polarised): 35 s on 16 vCPUs (AMD EPYC).", "r²SCAN single point with independent-particle optics (16 atoms, 144 k-points, 1 k-point for the optics, 29 empty bands, spin-polarised): 32 s on 16 vCPUs (AMD EPYC).", "Together these used 28 vCPU-minutes."]}}